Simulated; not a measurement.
{"material": "amorphous Ta₀.₉Ga₀.₁O₂.₄ on GaN", "family": "amorphous insulators on GaN and silicon carbide", "design": {"channel": "GaN", "host": "Ta", "guest": "Ga", "share": 0.1, "nitrogen": 0}, "what": "one periodic stack of amorphous Ta₀.₉Ga₀.₁O₂.₄ and GaN(0001), with two interfaces", "formula": "Ga123Ta27H18N120O81", "method": "Quenched from the melt with the learned potential PET-MAD, and partly relaxed in r²SCAN with the channel's inner planes held. The barriers use this stack's line-up, HSE06 edges for the channel, and dielectric-dependent PBE0 edges for the vibrating glass. The channel is two mirrored halves, whose backs are capped with hydrogen and face each other across a gap.", "check_against_measurements": {"summary": "Barriers for holes were compared with 18 photoemission values from three groups, mostly of simple oxides on GaN. A change of insulator within one group's values was 0.63 eV off, against 1.03 eV for predicting no change, but among the metal oxides alone it was hardly better than predicting no change. Barriers for electrons failed the same check (1.6 eV off, no better than no change), and oxynitrides, the interface's own dipole and the other properties are unchecked.", "properties": {"barrier for holes": {"bar": "missed, with an error in a change of 0.63 eV, where 0.5 was allowed and predicting no change gives 1.03", "least_change_taken_as_resolved": "0.65 eV"}}, "failed": {"barrier for electrons": "an error in a change of 1.63 eV, against a bar of 0.50 and 1.60 for predicting no change"}}, "known_limit": "Against 12 measured cases on GaN and SiC, ten of this method's conduction edges were within about 0.8 eV, as often high as low. MgO's was about 3 eV too low, and that of an oxide of Al and Ti 1.5 eV too high. So a change in the barrier for electrons between insulators was no better than predicting none.", "caveats": ["By our own rule, a cell is partly crystallised if its cations' strongest Bragg peak is over half a perfect crystal's. Glassy ones have 0.15 to 0.4 of it, and some lie between.", "The hybrid's gaps of these glasses can miss those of real films by about 2 eV either way. Silica's is 9.9 eV against a measured 8.9 (Afanas'ev and Stesmans, 2000), and MgO's barriers on GaN are 2.3 eV for holes and 0.1 for electrons, against a measured 1.2 and 2.8 (Supardan and colleagues, 2019)."], "against_photoemission": "This very pair wasn't compared. In the check's Ta₂O₅ on GaN, the insulator's conduction edge over the channel's valence edge is 0.78 eV above one group's measured value, and the barrier for holes is 0.44 eV above one group's measured value. This design may miss by another amount.", "quench_ps": 13.8, "partly_crystallised": false, "strongest_bragg_peak_of_the_cations": 0.26, "barriers_ev": {"electrons": 1.691, "holes": 0.812}, "r2scan_gap_at_one_k_point_ev": 2.159, "largest_force_left_ev_angstrom": 0.063, "structure_from_learned_potential": {"lattice_angstrom": [[9.567, 5.524, 0.0], [-9.567, 5.524, 0.0], [0.0, 0.0, 45.758]], "sites_fractional": [["Ga", 0.9969, 0.4989, 0.611], ["Ga", 0.1637, 0.8344, 0.6061], ["Ga", 0.9996, 0.0002, 0.6153], ["Ga", 0.1592, 0.3318, 0.6152], ["Ga", 0.3343, 0.674, 0.6158], ["Ga", 0.3282, 0.1685, 0.6129], ["Ga", 0.4988, 0.4997, 0.607], ["Ga", 0.6703, 0.8395, 0.6128], ["Ga", 0.4987, 0.0067, 0.6153], ["Ga", 0.6653, 0.3325, 0.6132], ["Ga", 0.8351, 0.665, 0.612], ["Ga", 0.8322, 0.1692, 0.6122], ["N", 0.1677, 0.6686, 0.5991], ["N", 0.3302, 0.0022, 0.5986], ["N", 0.1621, 0.1684, 0.5997], ["N", 0.3308, 0.503, 0.6017], ["N", 0.5008, 0.8385, 0.6009], ["N", 0.4964, 0.3327, 0.5982], ["N", 0.666, 0.6674, 0.5991], ["N", 0.8372, 0.0041, 0.5989], ["N", 0.664, 0.1667, 0.5987], ["N", 0.8296, 0.4981, 0.5983], ["N", 0.9982, 0.8353, 0.5977], ["N", 0.9999, 0.3345, 0.5975], ["Ga", 0.1669, 0.6656, 0.5558], ["Ga", 0.3348, 0.0017, 0.5558], ["Ga", 0.1653, 0.1666, 0.5571], ["Ga", 0.3309, 0.4998, 0.5567], ["Ga", 0.5003, 0.8348, 0.5574], ["Ga", 0.4999, 0.332, 0.5555], ["Ga", 0.6678, 0.6681, 0.5558], ["Ga", 0.8349, 0.0014, 0.5566], ["Ga", 0.6666, 0.1665, 0.5565], ["Ga", 0.8324, 0.4991, 0.5561], ["Ga", 0.999, 0.8345, 0.5553], ["Ga", 0.9998, 0.3325, 0.5559], ["N", 0.0, 0.5, 0.5424], ["N", 0.1667, 0.8333, 0.5424], ["N", 0.0, 0.0, 0.5424], ["N", 0.1667, 0.3333, 0.5424], ["N", 0.3333, 0.6667, 0.5424], ["N", 0.3333, 0.1667, 0.5424], ["N", 0.5, 0.5, 0.5424], ["N", 0.6667, 0.8333, 0.5424], ["N", 0.5, 0.0, 0.5424], ["N", 0.6667, 0.3333, 0.5424], ["N", 0.8333, 0.6667, 0.5424], ["N", 0.8333, 0.1667, 0.5424], ["Ga", 0.0, 0.5, 0.4997], ["Ga", 0.1667, 0.8333, 0.4997], ["Ga", 0.0, 0.0, 0.4997], ["Ga", 0.1667, 0.3333, 0.4997], ["Ga", 0.3333, 0.6667, 0.4997], ["Ga", 0.3333, 0.1667, 0.4997], ["Ga", 0.5, 0.5, 0.4997], ["Ga", 0.6667, 0.8333, 0.4997], ["Ga", 0.5, 0.0, 0.4997], ["Ga", 0.6667, 0.3333, 0.4997], ["Ga", 0.8333, 0.6667, 0.4997], ["Ga", 0.8333, 0.1667, 0.4997], ["N", 0.1667, 0.6667, 0.4857], ["N", 0.3333, 1.0, 0.4857], ["N", 0.1667, 0.1667, 0.4857], ["N", 0.3333, 0.5, 0.4857], ["N", 0.5, 0.8333, 0.4857], ["N", 0.5, 0.3333, 0.4857], ["N", 0.6667, 0.6667, 0.4857], ["N", 0.8333, 1.0, 0.4857], ["N", 0.6667, 0.1667, 0.4857], ["N", 0.8333, 0.5, 0.4857], ["N", 0.0, 0.8333, 0.4857], ["N", 1.0, 0.3333, 0.4857], ["Ga", 0.1667, 0.6667, 0.4429], ["Ga", 0.3333, 1.0, 0.4429], ["Ga", 0.1667, 0.1667, 0.4429], ["Ga", 0.3333, 0.5, 0.4429], ["Ga", 0.5, 0.8333, 0.4429], ["Ga", 0.5, 0.3333, 0.4429], ["Ga", 0.6667, 0.6667, 0.4429], ["Ga", 0.8333, 1.0, 0.4429], ["Ga", 0.6667, 0.1667, 0.4429], ["Ga", 0.8333, 0.5, 0.4429], ["Ga", 0.0, 0.8333, 0.4429], ["Ga", 1.0, 0.3333, 0.4429], ["N", 0.0, 0.5, 0.4289], ["N", 0.1667, 0.8333, 0.4289], ["N", 0.0, 0.0, 0.4289], ["N", 0.1667, 0.3333, 0.4289], ["N", 0.3333, 0.6667, 0.4289], ["N", 0.3333, 0.1667, 0.4289], ["N", 0.5, 0.5, 0.4289], ["N", 0.6667, 0.8333, 0.4289], ["N", 0.5, 0.0, 0.4289], ["N", 0.6667, 0.3333, 0.4289], ["N", 0.8333, 0.6667, 0.4289], ["N", 0.8333, 0.1667, 0.4289], ["Ga", 0.0, 0.5, 0.3861], ["Ga", 0.1667, 0.8333, 0.3861], ["Ga", 0.0, 0.0, 0.3861], ["Ga", 0.1667, 0.3333, 0.3861], ["Ga", 0.3333, 0.6667, 0.3861], ["Ga", 0.3333, 0.1667, 0.3861], ["Ga", 0.5, 0.5, 0.3861], ["Ga", 0.6667, 0.8333, 0.3861], ["Ga", 0.5, 0.0, 0.3861], ["Ga", 0.6667, 0.3333, 0.3861], ["Ga", 0.8333, 0.6667, 0.3861], ["Ga", 0.8333, 0.1667, 0.3861], ["N", 0.1667, 0.6667, 0.3721], ["N", 0.3333, 1.0, 0.3721], ["N", 0.1667, 0.1667, 0.3721], ["N", 0.3333, 0.5, 0.3721], ["N", 0.5, 0.8333, 0.3721], ["N", 0.5, 0.3333, 0.3721], ["N", 0.6667, 0.6667, 0.3721], ["N", 0.8333, 1.0, 0.3721], ["N", 0.6667, 0.1667, 0.3721], ["N", 0.8333, 0.5, 0.3721], ["N", 0.0, 0.8333, 0.3721], ["N", 1.0, 0.3333, 0.3721], ["H", 0.3333, 1.0, 0.3499], ["H", 0.1667, 0.1667, 0.3499], ["H", 0.3333, 0.5, 0.3499], ["H", 0.5, 0.8333, 0.3499], ["H", 0.6667, 0.6667, 0.3499], ["H", 0.6667, 0.1667, 0.3499], ["H", 0.8333, 0.5, 0.3499], ["H", 0.0, 0.8333, 0.3499], ["H", 1.0, 0.3333, 0.3499], ["Ga", 0.9952, 0.5018, 0.9986], ["Ga", 0.167, 0.8352, 0.0014], ["Ga", 0.9947, 0.999, 0.0019], ["Ga", 0.1617, 0.3328, 0.9987], ["Ga", 0.3267, 0.6618, 0.9978], ["Ga", 0.3335, 0.1669, 0.9993], ["Ga", 0.4982, 0.4982, 0.0021], ["Ga", 0.6623, 0.8291, 0.9989], ["Ga", 0.4977, 0.999, 0.0015], ["Ga", 0.6649, 0.3345, 0.001], ["Ga", 0.8288, 0.6631, 0.0043], ["Ga", 0.8302, 0.1649, 1.0], ["N", 0.1618, 0.6654, 0.0137], ["N", 0.3332, 0.0022, 0.0151], ["N", 0.1654, 0.1676, 0.0128], ["N", 0.3283, 0.4964, 0.0137], ["N", 0.4943, 0.8291, 0.0128], ["N", 0.4981, 0.33, 0.0152], ["N", 0.6622, 0.6649, 0.0157], ["N", 0.8271, 0.9988, 0.0147], ["N", 0.6654, 0.1664, 0.0142], ["N", 0.8319, 0.4967, 0.0154], ["N", 0.9991, 0.8341, 0.0147], ["N", 0.9963, 0.3344, 0.0131], ["Ga", 0.1663, 0.6661, 0.0562], ["Ga", 0.3338, 0.0009, 0.0571], ["Ga", 0.1674, 0.1676, 0.0562], ["Ga", 0.3322, 0.4995, 0.0563], ["Ga", 0.4991, 0.832, 0.0559], ["Ga", 0.4999, 0.3326, 0.0571], ["Ga", 0.6656, 0.6667, 0.0575], ["Ga", 0.8317, 0.9997, 0.0569], ["Ga", 0.6669, 0.1668, 0.0567], ["Ga", 0.8338, 0.4988, 0.0574], ["Ga", 0.0007, 0.834, 0.0573], ["Ga", 0.9997, 0.3338, 0.0561], ["N", 0.0, 0.5, 0.0707], ["N", 0.1667, 0.8333, 0.0707], ["N", 0.0, 0.0, 0.0707], ["N", 0.1667, 0.3333, 0.0707], ["N", 0.3333, 0.6667, 0.0707], ["N", 0.3333, 0.1667, 0.0707], ["N", 0.5, 0.5, 0.0707], ["N", 0.6667, 0.8333, 0.0707], ["N", 0.5, 0.0, 0.0707], ["N", 0.6667, 0.3333, 0.0707], ["N", 0.8333, 0.6667, 0.0707], ["N", 0.8333, 0.1667, 0.0707], ["Ga", 0.0, 0.5, 0.1135], ["Ga", 0.1667, 0.8333, 0.1135], ["Ga", 0.0, 0.0, 0.1135], ["Ga", 0.1667, 0.3333, 0.1135], ["Ga", 0.3333, 0.6667, 0.1135], ["Ga", 0.3333, 0.1667, 0.1135], ["Ga", 0.5, 0.5, 0.1135], ["Ga", 0.6667, 0.8333, 0.1135], ["Ga", 0.5, 0.0, 0.1135], ["Ga", 0.6667, 0.3333, 0.1135], ["Ga", 0.8333, 0.6667, 0.1135], ["Ga", 0.8333, 0.1667, 0.1135], ["N", 0.1667, 0.6667, 0.1275], ["N", 0.3333, 1.0, 0.1275], ["N", 0.1667, 0.1667, 0.1275], ["N", 0.3333, 0.5, 0.1275], ["N", 0.5, 0.8333, 0.1275], ["N", 0.5, 0.3333, 0.1275], ["N", 0.6667, 0.6667, 0.1275], ["N", 0.8333, 1.0, 0.1275], ["N", 0.6667, 0.1667, 0.1275], ["N", 0.8333, 0.5, 0.1275], ["N", 0.0, 0.8333, 0.1275], ["N", 1.0, 0.3333, 0.1275], ["Ga", 0.1667, 0.6667, 0.1703], ["Ga", 0.3333, 1.0, 0.1703], ["Ga", 0.1667, 0.1667, 0.1703], ["Ga", 0.3333, 0.5, 0.1703], ["Ga", 0.5, 0.8333, 0.1703], ["Ga", 0.5, 0.3333, 0.1703], ["Ga", 0.6667, 0.6667, 0.1703], ["Ga", 0.8333, 1.0, 0.1703], ["Ga", 0.6667, 0.1667, 0.1703], ["Ga", 0.8333, 0.5, 0.1703], ["Ga", 0.0, 0.8333, 0.1703], ["Ga", 1.0, 0.3333, 0.1703], ["N", 0.0, 0.5, 0.1843], ["N", 0.1667, 0.8333, 0.1843], ["N", 0.0, 0.0, 0.1843], ["N", 0.1667, 0.3333, 0.1843], ["N", 0.3333, 0.6667, 0.1843], ["N", 0.3333, 0.1667, 0.1843], ["N", 0.5, 0.5, 0.1843], ["N", 0.6667, 0.8333, 0.1843], ["N", 0.5, 0.0, 0.1843], ["N", 0.6667, 0.3333, 0.1843], ["N", 0.8333, 0.6667, 0.1843], ["N", 0.8333, 0.1667, 0.1843], ["Ga", 0.0, 0.5, 0.227], ["Ga", 0.1667, 0.8333, 0.227], ["Ga", 0.0, 0.0, 0.227], ["Ga", 0.1667, 0.3333, 0.227], ["Ga", 0.3333, 0.6667, 0.227], ["Ga", 0.3333, 0.1667, 0.227], ["Ga", 0.5, 0.5, 0.227], ["Ga", 0.6667, 0.8333, 0.227], ["Ga", 0.5, 0.0, 0.227], ["Ga", 0.6667, 0.3333, 0.227], ["Ga", 0.8333, 0.6667, 0.227], ["Ga", 0.8333, 0.1667, 0.227], ["N", 0.1667, 0.6667, 0.241], ["N", 0.3333, 1.0, 0.241], ["N", 0.1667, 0.1667, 0.241], ["N", 0.3333, 0.5, 0.241], ["N", 0.5, 0.8333, 0.241], ["N", 0.5, 0.3333, 0.241], ["N", 0.6667, 0.6667, 0.241], ["N", 0.8333, 1.0, 0.241], ["N", 0.6667, 0.1667, 0.241], ["N", 0.8333, 0.5, 0.241], ["N", 0.0, 0.8333, 0.241], ["N", 1.0, 0.3333, 0.241], ["H", 0.3333, 1.0, 0.2633], ["H", 0.1667, 0.1667, 0.2633], ["H", 0.3333, 0.5, 0.2633], ["H", 0.5, 0.8333, 0.2633], ["H", 0.6667, 0.6667, 0.2633], ["H", 0.6667, 0.1667, 0.2633], ["H", 0.8333, 0.5, 0.2633], ["H", 0.0, 0.8333, 0.2633], ["H", 1.0, 0.3333, 0.2633], ["O", 0.0141, 0.9732, 0.655], ["O", 0.5106, 0.0283, 0.9606], ["Ta", 0.9846, 0.5849, 0.7151], ["O", 0.9066, 0.4636, 0.7482], ["Ta", 0.5105, 0.5208, 0.715], ["O", 0.8601, 0.6941, 0.7795], ["Ta", 0.8575, 0.7914, 0.7455], ["O", 0.6613, 0.8035, 0.96], ["O", 0.1835, 0.3926, 0.8404], ["Ga", 0.8142, 0.8199, 0.9439], ["Ta", 0.3654, 0.7789, 0.8776], ["Ta", 0.7528, 0.2861, 0.7323], ["O", 0.9728, 0.5968, 0.9013], ["O", 0.377, 0.8461, 0.7189], ["O", 0.993, 0.7972, 0.8647], ["O", 0.0037, 0.4911, 0.6501], ["O", 0.0232, 0.6342, 0.8144], ["Ta", 0.41, 0.9526, 0.8123], ["O", 0.7172, 0.1696, 0.8464], ["O", 0.3508, 0.1663, 0.9585], ["O", 0.1822, 0.475, 0.9029], ["O", 0.1176, 0.1557, 0.7071], ["O", 0.4807, 0.3551, 0.696], ["O", 0.6617, 0.4835, 0.9168], ["Ta", 0.713, 0.1739, 0.8034], ["O", 0.3883, 0.5896, 0.7074], ["O", 0.1275, 0.6927, 0.748], ["O", 0.1392, 0.1336, 0.9175], ["O", 0.6326, 0.3367, 0.75], ["O", 0.872, 0.6892, 0.6506], ["O", 0.3781, 0.8582, 0.9141], ["O", 0.636, 0.6291, 0.6831], ["O", 0.6813, 0.0889, 0.9038], ["O", 0.2896, 0.014, 0.8314], ["Ga", 0.1461, 0.4954, 0.9416], ["O", 0.661, 0.6609, 0.7394], ["O", 0.9143, 0.2384, 0.8092], ["Ga", 0.1702, 0.0815, 0.6775], ["O", 0.723, 0.8547, 0.6507], ["O", 0.4198, 0.4027, 0.7488], ["O", 0.5872, 0.4534, 0.7972], ["O", 0.2959, 0.6289, 0.9594], ["O", 0.339, 0.3007, 0.8596], ["O", 0.6241, 0.3266, 0.6514], ["Ta", 0.0273, 0.9315, 0.894], ["O", 0.3259, 0.255, 0.8006], ["O", 0.1264, 0.3271, 0.6549], ["Ta", 0.8095, 0.7853, 0.6745], ["O", 0.8743, 0.9595, 0.7599], ["O", 0.8147, 0.1595, 0.9583], ["O", 0.1173, 0.5085, 0.7022], ["O", 0.2028, 0.9508, 0.9053], ["O", 0.5226, 0.1573, 0.7987], ["O", 0.5883, 0.9741, 0.804], ["O", 0.9876, 0.5088, 0.9565], ["O", 0.8245, 0.6483, 0.9649], ["O", 0.3179, 0.7455, 0.8148], ["Ta", 0.3344, 0.9911, 0.9349], ["O", 0.2939, 0.8838, 0.777], ["O", 0.2075, 0.8747, 0.9623], ["Ta", 0.2501, 0.9196, 0.7335], ["O", 0.4561, 0.9311, 0.8546], ["O", 0.7511, 0.1645, 0.7618], ["Ta", 0.491, 0.1939, 0.6768], ["O", 0.6804, 0.3421, 0.9601], ["Ta", 0.9832, 0.6206, 0.8599], ["Ta", 0.996, 0.1434, 0.9325], ["O", 0.0808, 0.0594, 0.8635], ["Ta", 0.2902, 0.6869, 0.6947], ["Ta", 0.4542, 0.2805, 0.7709], ["O", 0.8952, 0.2124, 0.7116], ["O", 0.8794, 0.6792, 0.7116], ["Ta", 0.4834, 0.3491, 0.9329], ["O", 0.4875, 0.4566, 0.9636], ["O", 0.0742, 0.2431, 0.7606], ["Ta", 0.9794, 0.3412, 0.6734], ["O", 0.291, 0.0335, 0.6971], ["O", 0.144, 0.746, 0.6953], ["O", 0.9614, 0.2222, 0.8975], ["O", 0.4956, 0.1763, 0.918], ["O", 0.1857, 0.7024, 0.8655], ["O", 0.0803, 0.1305, 0.8124], ["O", 0.7937, 0.564, 0.8449], ["Ta", 0.6676, 0.1727, 0.9373], ["O", 0.8988, 0.7533, 0.9191], ["O", 0.1101, 0.3154, 0.9578], ["Ta", 0.9706, 0.1136, 0.7316], ["Ta", 0.1666, 0.6644, 0.7884], ["O", 0.3363, 0.7051, 0.6553], ["Ta", 0.8268, 0.2541, 0.8797], ["Ta", 0.7714, 0.5328, 0.8048], ["O", 0.4175, 0.6359, 0.871], ["Ta", 0.2913, 0.4416, 0.8761], ["O", 0.3785, 0.3954, 0.9091], ["O", 0.6033, 0.1742, 0.7054], ["O", 0.3201, 0.1863, 0.6524], ["O", 0.9357, 0.4239, 0.8601], ["O", 0.3542, 0.1075, 0.7505], ["O", 0.8763, 0.9608, 0.9109], ["Ta", 0.0947, 0.3025, 0.8017], ["O", 0.8381, 0.1973, 0.6516], ["O", 0.0713, 0.8939, 0.7403], ["O", 0.7827, 0.3736, 0.8015], ["O", 0.1633, 0.4959, 0.7856], ["Ta", 0.2325, 0.1474, 0.8355], ["O", 0.4738, 0.0447, 0.6524], ["O", 0.8512, 0.4085, 0.6961], ["Ta", 0.8439, 0.5474, 0.9321], ["O", 0.9618, 0.995, 0.9625], ["O", 0.8664, 0.9113, 0.7078], ["O", 0.7919, 0.3447, 0.9126]]}, "structure_after_r2scan": {"lattice_angstrom": [[9.567, 5.524, 0.0], [-9.567, 5.524, 0.0], [0.0, 0.0, 45.758]], "sites_fractional": [["Ga", 0.0006, 0.5002, 0.6113], ["Ga", 0.1654, 0.8357, 0.6071], ["Ga", 0.0038, 0.0011, 0.6156], ["Ga", 0.1633, 0.333, 0.6148], ["Ga", 0.3378, 0.6752, 0.6159], ["Ga", 0.3321, 0.1701, 0.6133], ["Ga", 0.5015, 0.5005, 0.6075], ["Ga", 0.6744, 0.8401, 0.6134], ["Ga", 0.5021, 0.0076, 0.6154], ["Ga", 0.6681, 0.3337, 0.6133], ["Ga", 0.8382, 0.6657, 0.6122], ["Ga", 0.8356, 0.1709, 0.6124], ["N", 0.1714, 0.6709, 0.5993], ["N", 0.3329, 0.003, 0.599], ["N", 0.1659, 0.1693, 0.5996], ["N", 0.3338, 0.5045, 0.6013], ["N", 0.5051, 0.8397, 0.601], ["N", 0.4996, 0.3339, 0.5982], ["N", 0.669, 0.668, 0.5992], ["N", 0.8407, 0.0055, 0.5993], ["N", 0.6675, 0.1681, 0.5987], ["N", 0.8333, 0.499, 0.5984], ["N", 0.0002, 0.8362, 0.5976], ["N", 0.0033, 0.3358, 0.5975], ["Ga", 0.1674, 0.6662, 0.5561], ["Ga", 0.3349, 0.0017, 0.5562], ["Ga", 0.1656, 0.1667, 0.5572], ["Ga", 0.3312, 0.5001, 0.5569], ["Ga", 0.5011, 0.835, 0.5577], ["Ga", 0.5001, 0.3321, 0.5558], ["Ga", 0.6681, 0.6681, 0.556], ["Ga", 0.8354, 0.0017, 0.5569], ["Ga", 0.667, 0.1667, 0.5567], ["Ga", 0.8329, 0.4992, 0.5563], ["Ga", 0.9993, 0.8346, 0.5555], ["Ga", 0.0002, 0.3327, 0.5561], ["N", 0.0, 0.5, 0.5424], ["N", 0.1667, 0.8333, 0.5424], ["N", 0.0, 0.0, 0.5424], ["N", 0.1667, 0.3333, 0.5424], ["N", 0.3333, 0.6667, 0.5424], ["N", 0.3333, 0.1667, 0.5424], ["N", 0.5, 0.5, 0.5424], ["N", 0.6667, 0.8333, 0.5424], ["N", 0.5, 0.0, 0.5424], ["N", 0.6667, 0.3333, 0.5424], ["N", 0.8333, 0.6667, 0.5424], ["N", 0.8333, 0.1667, 0.5424], ["Ga", 0.0, 0.5, 0.4997], ["Ga", 0.1667, 0.8333, 0.4997], ["Ga", 0.0, 0.0, 0.4997], ["Ga", 0.1667, 0.3333, 0.4997], ["Ga", 0.3333, 0.6667, 0.4997], ["Ga", 0.3333, 0.1667, 0.4997], ["Ga", 0.5, 0.5, 0.4997], ["Ga", 0.6667, 0.8333, 0.4997], ["Ga", 0.5, 0.0, 0.4997], ["Ga", 0.6667, 0.3333, 0.4997], ["Ga", 0.8333, 0.6667, 0.4997], ["Ga", 0.8333, 0.1667, 0.4997], ["N", 0.1667, 0.6667, 0.4857], ["N", 0.3333, 1.0, 0.4857], ["N", 0.1667, 0.1667, 0.4857], ["N", 0.3333, 0.5, 0.4857], ["N", 0.5, 0.8333, 0.4857], ["N", 0.5, 0.3333, 0.4857], ["N", 0.6667, 0.6667, 0.4857], ["N", 0.8333, 1.0, 0.4857], ["N", 0.6667, 0.1667, 0.4857], ["N", 0.8333, 0.5, 0.4857], ["N", 0.0, 0.8333, 0.4857], ["N", 1.0, 0.3333, 0.4857], ["Ga", 0.1667, 0.6667, 0.4429], ["Ga", 0.3333, 1.0, 0.4429], ["Ga", 0.1667, 0.1667, 0.4429], ["Ga", 0.3333, 0.5, 0.4429], ["Ga", 0.5, 0.8333, 0.4429], ["Ga", 0.5, 0.3333, 0.4429], ["Ga", 0.6667, 0.6667, 0.4429], ["Ga", 0.8333, 1.0, 0.4429], ["Ga", 0.6667, 0.1667, 0.4429], ["Ga", 0.8333, 0.5, 0.4429], ["Ga", 0.0, 0.8333, 0.4429], ["Ga", 1.0, 0.3333, 0.4429], ["N", 0.0, 0.5, 0.4289], ["N", 0.1667, 0.8333, 0.4289], ["N", 0.0, 0.0, 0.4289], ["N", 0.1667, 0.3333, 0.4289], ["N", 0.3333, 0.6667, 0.4289], ["N", 0.3333, 0.1667, 0.4289], ["N", 0.5, 0.5, 0.4289], ["N", 0.6667, 0.8333, 0.4289], ["N", 0.5, 0.0, 0.4289], ["N", 0.6667, 0.3333, 0.4289], ["N", 0.8333, 0.6667, 0.4289], ["N", 0.8333, 0.1667, 0.4289], ["Ga", 0.0, 0.5, 0.3861], ["Ga", 0.1667, 0.8333, 0.3861], ["Ga", 0.0, 0.0, 0.3861], ["Ga", 0.1667, 0.3333, 0.3861], ["Ga", 0.3333, 0.6667, 0.3861], ["Ga", 0.3333, 0.1667, 0.3861], ["Ga", 0.5, 0.5, 0.3861], ["Ga", 0.6667, 0.8333, 0.3861], ["Ga", 0.5, 0.0, 0.3861], ["Ga", 0.6667, 0.3333, 0.3861], ["Ga", 0.8333, 0.6667, 0.3861], ["Ga", 0.8333, 0.1667, 0.3861], ["N", 0.1667, 0.6667, 0.3721], ["N", 0.3333, 1.0, 0.3721], ["N", 0.1667, 0.1667, 0.3721], ["N", 0.3333, 0.5, 0.3721], ["N", 0.5, 0.8333, 0.3721], ["N", 0.5, 0.3333, 0.3721], ["N", 0.6667, 0.6667, 0.3721], ["N", 0.8333, 1.0, 0.3721], ["N", 0.6667, 0.1667, 0.3721], ["N", 0.8333, 0.5, 0.3721], ["N", 0.0, 0.8333, 0.3721], ["N", 1.0, 0.3333, 0.3721], ["H", 0.3333, 1.0, 0.3499], ["H", 0.1667, 0.1667, 0.3499], ["H", 0.3333, 0.5, 0.3499], ["H", 0.5, 0.8333, 0.3499], ["H", 0.6667, 0.6667, 0.3499], ["H", 0.6667, 0.1667, 0.3499], ["H", 0.8333, 0.5, 0.3499], ["H", 0.0, 0.8333, 0.3499], ["H", 1.0, 0.3333, 0.3499], ["Ga", 0.9969, 0.5003, 0.9986], ["Ga", 0.1688, 0.8341, 0.0012], ["Ga", 0.9964, 0.9975, 0.0017], ["Ga", 0.1627, 0.3306, 0.9988], ["Ga", 0.3279, 0.6602, 0.9979], ["Ga", 0.3354, 0.1652, 0.9993], ["Ga", 0.4994, 0.4963, 0.0022], ["Ga", 0.6646, 0.8275, 0.9984], ["Ga", 0.4997, 0.9977, 0.0013], ["Ga", 0.666, 0.3324, 0.0009], ["Ga", 0.8303, 0.6614, 0.0036], ["Ga", 0.8319, 0.1639, 1.0], ["N", 0.1634, 0.6645, 0.0137], ["N", 0.3352, 0.0007, 0.015], ["N", 0.167, 0.166, 0.0128], ["N", 0.3297, 0.4945, 0.0137], ["N", 0.4966, 0.8277, 0.0125], ["N", 0.4994, 0.3281, 0.0153], ["N", 0.6644, 0.6636, 0.0154], ["N", 0.8291, 0.9977, 0.0145], ["N", 0.667, 0.1652, 0.0142], ["N", 0.833, 0.4954, 0.0151], ["N", 0.0004, 0.8326, 0.0144], ["N", 0.998, 0.3334, 0.0131], ["Ga", 0.1662, 0.666, 0.0562], ["Ga", 0.334, 0.0008, 0.057], ["Ga", 0.1676, 0.1675, 0.0562], ["Ga", 0.3324, 0.4993, 0.0563], ["Ga", 0.4994, 0.8319, 0.0558], ["Ga", 0.5, 0.3322, 0.0571], ["Ga", 0.666, 0.6668, 0.0573], ["Ga", 0.8319, 0.9996, 0.0567], ["Ga", 0.667, 0.1667, 0.0567], ["Ga", 0.8337, 0.4988, 0.0572], ["Ga", 0.0007, 0.8337, 0.0571], ["Ga", 0.9997, 0.3337, 0.0561], ["N", 0.0, 0.5, 0.0707], ["N", 0.1667, 0.8333, 0.0707], ["N", 0.0, 0.0, 0.0707], ["N", 0.1667, 0.3333, 0.0707], ["N", 0.3333, 0.6667, 0.0707], ["N", 0.3333, 0.1667, 0.0707], ["N", 0.5, 0.5, 0.0707], ["N", 0.6667, 0.8333, 0.0707], ["N", 0.5, 0.0, 0.0707], ["N", 0.6667, 0.3333, 0.0707], ["N", 0.8333, 0.6667, 0.0707], ["N", 0.8333, 0.1667, 0.0707], ["Ga", 0.0, 0.5, 0.1135], ["Ga", 0.1667, 0.8333, 0.1135], ["Ga", 0.0, 0.0, 0.1135], ["Ga", 0.1667, 0.3333, 0.1135], ["Ga", 0.3333, 0.6667, 0.1135], ["Ga", 0.3333, 0.1667, 0.1135], ["Ga", 0.5, 0.5, 0.1135], ["Ga", 0.6667, 0.8333, 0.1135], ["Ga", 0.5, 0.0, 0.1135], ["Ga", 0.6667, 0.3333, 0.1135], ["Ga", 0.8333, 0.6667, 0.1135], ["Ga", 0.8333, 0.1667, 0.1135], ["N", 0.1667, 0.6667, 0.1275], ["N", 0.3333, 1.0, 0.1275], ["N", 0.1667, 0.1667, 0.1275], ["N", 0.3333, 0.5, 0.1275], ["N", 0.5, 0.8333, 0.1275], ["N", 0.5, 0.3333, 0.1275], ["N", 0.6667, 0.6667, 0.1275], ["N", 0.8333, 1.0, 0.1275], ["N", 0.6667, 0.1667, 0.1275], ["N", 0.8333, 0.5, 0.1275], ["N", 0.0, 0.8333, 0.1275], ["N", 1.0, 0.3333, 0.1275], ["Ga", 0.1667, 0.6667, 0.1703], ["Ga", 0.3333, 1.0, 0.1703], ["Ga", 0.1667, 0.1667, 0.1703], ["Ga", 0.3333, 0.5, 0.1703], ["Ga", 0.5, 0.8333, 0.1703], ["Ga", 0.5, 0.3333, 0.1703], ["Ga", 0.6667, 0.6667, 0.1703], ["Ga", 0.8333, 1.0, 0.1703], ["Ga", 0.6667, 0.1667, 0.1703], ["Ga", 0.8333, 0.5, 0.1703], ["Ga", 0.0, 0.8333, 0.1703], ["Ga", 1.0, 0.3333, 0.1703], ["N", 0.0, 0.5, 0.1843], ["N", 0.1667, 0.8333, 0.1843], ["N", 0.0, 0.0, 0.1843], ["N", 0.1667, 0.3333, 0.1843], ["N", 0.3333, 0.6667, 0.1843], ["N", 0.3333, 0.1667, 0.1843], ["N", 0.5, 0.5, 0.1843], ["N", 0.6667, 0.8333, 0.1843], ["N", 0.5, 0.0, 0.1843], ["N", 0.6667, 0.3333, 0.1843], ["N", 0.8333, 0.6667, 0.1843], ["N", 0.8333, 0.1667, 0.1843], ["Ga", 0.0, 0.5, 0.227], ["Ga", 0.1667, 0.8333, 0.227], ["Ga", 0.0, 0.0, 0.227], ["Ga", 0.1667, 0.3333, 0.227], ["Ga", 0.3333, 0.6667, 0.227], ["Ga", 0.3333, 0.1667, 0.227], ["Ga", 0.5, 0.5, 0.227], ["Ga", 0.6667, 0.8333, 0.227], ["Ga", 0.5, 0.0, 0.227], ["Ga", 0.6667, 0.3333, 0.227], ["Ga", 0.8333, 0.6667, 0.227], ["Ga", 0.8333, 0.1667, 0.227], ["N", 0.1667, 0.6667, 0.241], ["N", 0.3333, 1.0, 0.241], ["N", 0.1667, 0.1667, 0.241], ["N", 0.3333, 0.5, 0.241], ["N", 0.5, 0.8333, 0.241], ["N", 0.5, 0.3333, 0.241], ["N", 0.6667, 0.6667, 0.241], ["N", 0.8333, 1.0, 0.241], ["N", 0.6667, 0.1667, 0.241], ["N", 0.8333, 0.5, 0.241], ["N", 0.0, 0.8333, 0.241], ["N", 1.0, 0.3333, 0.241], ["H", 0.3333, 1.0, 0.2633], ["H", 0.1667, 0.1667, 0.2633], ["H", 0.3333, 0.5, 0.2633], ["H", 0.5, 0.8333, 0.2633], ["H", 0.6667, 0.6667, 0.2633], ["H", 0.6667, 0.1667, 0.2633], ["H", 0.8333, 0.5, 0.2633], ["H", 0.0, 0.8333, 0.2633], ["H", 1.0, 0.3333, 0.2633], ["O", 0.0296, 0.9741, 0.6547], ["O", 0.5153, 0.0246, 0.9605], ["Ta", 0.0037, 0.5908, 0.7148], ["O", 0.9218, 0.4708, 0.7481], ["Ta", 0.5253, 0.5221, 0.7165], ["O", 0.8846, 0.697, 0.7787], ["Ta", 0.8765, 0.7939, 0.7456], ["O", 0.6705, 0.8049, 0.9596], ["O", 0.1947, 0.3839, 0.8408], ["Ga", 0.8216, 0.8159, 0.9434], ["Ta", 0.3807, 0.7747, 0.8779], ["Ta", 0.7724, 0.2904, 0.7318], ["O", 0.984, 0.5928, 0.9011], ["O", 0.3969, 0.8528, 0.7187], ["O", 0.0083, 0.793, 0.8644], ["O", 0.0173, 0.4948, 0.65], ["O", 0.0425, 0.6312, 0.8141], ["Ta", 0.4291, 0.9514, 0.812], ["O", 0.7244, 0.1681, 0.8457], ["O", 0.3562, 0.1634, 0.9587], ["O", 0.1889, 0.4683, 0.9034], ["O", 0.129, 0.1563, 0.7073], ["O", 0.4955, 0.3551, 0.6977], ["O", 0.6694, 0.4807, 0.9162], ["Ta", 0.7314, 0.1686, 0.8026], ["O", 0.4038, 0.5925, 0.7091], ["O", 0.1521, 0.6928, 0.7469], ["O", 0.1446, 0.1338, 0.9159], ["O", 0.65, 0.3368, 0.7495], ["O", 0.8831, 0.6889, 0.6503], ["O", 0.3863, 0.8581, 0.9138], ["O", 0.6474, 0.6279, 0.6835], ["O", 0.6865, 0.0848, 0.9037], ["O", 0.3119, 0.0138, 0.8325], ["Ga", 0.1478, 0.4893, 0.9416], ["O", 0.6791, 0.6606, 0.7398], ["O", 0.9265, 0.221, 0.8105], ["Ga", 0.1837, 0.084, 0.6778], ["O", 0.7357, 0.8529, 0.6506], ["O", 0.435, 0.405, 0.7504], ["O", 0.6155, 0.4561, 0.796], ["O", 0.2964, 0.6239, 0.9596], ["O", 0.3505, 0.2931, 0.8618], ["O", 0.6346, 0.3313, 0.6517], ["Ta", 0.0336, 0.9287, 0.8927], ["O", 0.3595, 0.258, 0.8033], ["O", 0.1382, 0.3279, 0.6546], ["Ta", 0.8206, 0.783, 0.675], ["O", 0.8905, 0.9608, 0.7599], ["O", 0.8176, 0.1581, 0.9586], ["O", 0.1329, 0.5122, 0.7016], ["O", 0.2071, 0.9504, 0.9056], ["O", 0.5418, 0.1536, 0.798], ["O", 0.6065, 0.97, 0.8029], ["O", 0.9894, 0.5038, 0.9566], ["O", 0.8325, 0.6495, 0.9641], ["O", 0.3382, 0.7426, 0.8133], ["Ta", 0.3393, 0.9866, 0.9348], ["O", 0.3086, 0.8838, 0.7773], ["O", 0.2119, 0.8699, 0.9621], ["Ta", 0.2701, 0.9237, 0.7338], ["O", 0.4735, 0.9219, 0.8538], ["O", 0.774, 0.1668, 0.7605], ["Ta", 0.5044, 0.1971, 0.6775], ["O", 0.6792, 0.337, 0.9599], ["Ta", 0.0002, 0.6182, 0.8596], ["Ta", 0.0008, 0.1388, 0.9318], ["O", 0.0879, 0.0524, 0.8615], ["Ta", 0.3084, 0.6908, 0.6951], ["Ta", 0.4763, 0.2835, 0.7715], ["O", 0.9126, 0.2194, 0.7108], ["O", 0.8966, 0.6838, 0.7109], ["Ta", 0.4932, 0.3463, 0.9337], ["O", 0.4977, 0.4569, 0.9638], ["O", 0.0854, 0.2438, 0.7604], ["Ta", 0.9929, 0.3437, 0.6732], ["O", 0.3067, 0.0389, 0.6973], ["O", 0.1632, 0.7513, 0.6949], ["O", 0.9657, 0.2166, 0.8968], ["O", 0.5001, 0.1718, 0.9179], ["O", 0.2023, 0.6984, 0.8647], ["O", 0.1098, 0.1323, 0.8098], ["O", 0.8132, 0.5612, 0.8435], ["Ta", 0.6721, 0.1692, 0.9369], ["O", 0.9036, 0.7488, 0.9175], ["O", 0.1119, 0.3095, 0.9579], ["Ta", 0.9824, 0.1156, 0.7316], ["Ta", 0.1857, 0.6618, 0.7879], ["O", 0.3512, 0.7051, 0.6555], ["Ta", 0.8325, 0.2505, 0.8792], ["Ta", 0.7993, 0.5317, 0.8034], ["O", 0.4281, 0.6279, 0.8722], ["Ta", 0.2999, 0.4347, 0.8771], ["O", 0.3856, 0.3913, 0.9105], ["O", 0.622, 0.1787, 0.7048], ["O", 0.3323, 0.1912, 0.6527], ["O", 0.9484, 0.4202, 0.8603], ["O", 0.3727, 0.1101, 0.7508], ["O", 0.8823, 0.9572, 0.9104], ["Ta", 0.1089, 0.2983, 0.8021], ["O", 0.8496, 0.2014, 0.6516], ["O", 0.0896, 0.8937, 0.7403], ["O", 0.8063, 0.3693, 0.8008], ["O", 0.1778, 0.4912, 0.7859], ["Ta", 0.2521, 0.1451, 0.8362], ["O", 0.4843, 0.0466, 0.6527], ["O", 0.8685, 0.4147, 0.6959], ["Ta", 0.852, 0.5466, 0.9311], ["O", 0.9694, 0.9918, 0.9619], ["O", 0.8807, 0.9124, 0.7076], ["O", 0.7982, 0.3414, 0.9123]]}, "definitions": "The barrier for holes is the channel's valence edge less the insulator's, and that for electrons is the insulator's conduction edge less the channel's. By our own rule, the glass's valence edge passes over one filled level for every 20 anions, which in oxides usually puts it 0.2 to 0.7 eV under the highest, and with nitrogen can put it further. Its conduction edge passes over up to as many empty levels that are spread over fewer than ten atoms.", "run_times": ["r²SCAN and HSE06 on the channel's crystal (4 atoms): 11 s on 16 vCPUs (Intel Xeon).", "melt, quench and vibrations of the glass with PET-MAD, 6 runs (102 atoms): 1,835 to 2,426 s each on 4 vCPUs (AMD EPYC).", "r²SCAN relaxation of the glass in the DFT code, 6 runs (102 atoms): 229 to 603 s each on 16 vCPUs (AMD EPYC).", "levels of the glass in the DFT code, once with HSE06 and twice with dielectric-dependent PBE0, 6 runs (102 atoms): 253 to 460 s each on 16 vCPUs (AMD EPYC, Intel Xeon).", "melt and quench of the insulator on the channel with PET-MAD, 10 runs (279 atoms): 1,104 to 1,583 s each on 16 vCPUs (AMD EPYC).", "r²SCAN relaxation of the stack in the DFT code, 10 runs (369 atoms): 309 to 1,101 s each on 16 vCPUs (AMD EPYC, Intel Xeon)."]}